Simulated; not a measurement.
{"formula": "Y5Cu4Al", "space_group": "P4/mmm", "property": "electric field gradients and quadrupole couplings", "method": {"name": "r²SCAN", "program": "dft", "known_error": "In our tests on 74 crystals, 83 quadrupole couplings of various elements lay typically 10% from the measured ones, and within 25% four times in five, though small ones can be far off."}, "caution": "Some of these results are doubtful; see the notes after them.", "structure": {"cell": {"a": 3.474, "c": 17.68}, "sites": [["Y", "1a", 0, 0, 0], ["Y", "2g", 0, 0, 0.196], ["Y", "2g", 0, 0, 0.3912], ["Cu", "2h", 0.5, 0.5, 0.0965], ["Cu", "2h", 0.5, 0.5, 0.2953], ["Al", "1d", 0.5, 0.5, 0.5]], "relaxed_in": "r²SCAN", "starting_structure": "a calculated one from the Alexandria database"}, "values": {"sites": null}, "ground_state": {"method": "r²SCAN", "program": "dft", "energy_above_hull_meV_per_atom": 28, "magnetic_order": "none"}, "notes_on_the_results": {"notes": ["The gradients are for atoms at rest. Vzz is the tensor's principal value of largest size, in 10²¹ V/m², and η its asymmetry. C_Q is the size of eQVzz/h, for ⁶³Cu, which has spin 3/2 and Q = −220 mb (Stone, IAEA, INDC(NDS)-0833, 2021). A site's number counts its element's sites in the structure's order. None is given as a value, since a gradient at Cu didn't settle.", "The gradient at Cu1 didn't settle, since its Vzz of about +0.04 changes by 0.04 on a coarser mesh of k-points.", "At Cu2, Vzz = +0.25 along c and η = 0, so ⁶³Cu has C_Q = 1.32 MHz and its NQR line at 0.658 MHz.", "By Löwdin's projections, Cu2's d orbitals hold 9.70 electrons, and dxy + dx²−y² − (dxz + dyz)/2 − dz² is −0.01, with z along the axis of Vzz. These counts move charge from anions to cations, so they compare only between sites with like neighbours, and to about 0.03 electron. A positive imbalance makes Vzz more positive, but uneven p orbitals, which aren't counted, often outweigh it.", "Vzz at other sites: Y1 −0.08, Y2 −1.58, Y3 +0.08, Al −1.27. Vzz at Y1 is unsure, since it changes much with the k-points.", "At another element's site that isn't called unsure, a coarser mesh of k-points may change the gradient by up to a quarter, or by 0.04 × 10²¹ V/m² where it is small."]}, "run_times": {"this_property": ["r²SCAN single point with electric field gradients, 2 runs (10 atoms): 11 s (900 k-points) and 15 s (1,944 k-points) on 16 vCPUs (AMD EPYC).", "r²SCAN single point (10 atoms, 392 k-points): 48 s on 4 vCPUs (AMD EPYC).", "Together these used 10 vCPU-minutes."]}}